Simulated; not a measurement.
{"formula": "InAl7N8", "space_group": "Cm", "property": "a dopant's or impurity's charge states, levels and formation energy", "of": {"defect": "Fe on In's site"}, "series": ["Guests on In's site in InAl7N8 (Cm)", "Fe on In's site in different crystals"], "results": {"r²SCAN": {"method": {"name": "r²SCAN supercell at one k-point, searched from several starting structures in PBEsol, corrected for its size, and set against HSE06's band edges, with the energies of the states that are stable or nearly so from a larger supercell of 128 atoms", "program": "VASP 6.6.1 for the supercells and the alignment of the band edges, and our DFT code for the host's permittivities, gap in HSE06 and competing phases, with our own scripts for the search, the relaxations and the size correction", "known_error": "As it's run here, against 45 measured levels of 3d metals on a site (19 in Si or Ge), this method was 0.21 eV off on average, or 17% of the gap (101% at worst), and mostly too high, where guessing mid-gap is 24% off. Any that it didn't find in the gap (8) count as at its edge. That missed our pass mark, since it often mistook the change from one guest to another. As it's run here, 30 levels of 3d metals were 0.19 eV from measured ones on average, or 22% of their mean depth, and mostly too high. Any that it didn't find in the gap (1) count as at its edge. The tests of the method as it's run here weren't blind: the calculation, and our rules for which values count, were refined after results on those cases had been seen, though nothing was fitted to them. With earlier builds and no larger supercell, a blind test passed our mark on 28 levels of Ti to Cu, nearly all in tetrahedral semiconductors, whose depths were 0.18 eV from measured ones on average (21% of the mean depth), though both in gaps of over 3.5 eV were 0.8 eV too high. Formation energies were checked only for 8 interstitial 3d metals in Si, and were 0.43 eV (16%) from measured ones on average, and mostly too low.", "formation_energies": "They are VASP's, all lowered by 0.01 eV, which is our DFT code's difference from it on single points at a charge of 0, each with its own elements. That is because VASP's PAW files here are lighter. At a charge of +2 the shifted energy still lies about 0.10 eV above our DFT code's."}, "values": {"host_band_gap_in_HSE06_eV": 4.53, "stable_charges": [2, 1, 0, -1], "transition_levels": [{"charges": "+2/+1", "above_valence_band_eV": 0.36, "below_conduction_band_eV": 4.17}, {"charges": "+1/0", "above_valence_band_eV": 0.89, "below_conduction_band_eV": 3.64}, {"charges": "0/-1", "above_valence_band_eV": 3.69, "below_conduction_band_eV": 0.84}], "formation_energy_with_fermi_level_at_valence_band_top_eV": {"+3": -1.34, "+2": -1.34, "+1": -0.98, "0": -0.09, "-1": 3.6, "-2": 8.93}, "formation_energy_with_fermi_level_in_mid_gap_eV": -0.09, "growth_for_these_energies": {"chemical_potentials_from_elements_at_0_K_eV": {"Fe": -0.11, "In": 0.0}, "in_equilibrium_with": ["the phases into which the crystal would decompose, in its place", "elemental In", "solid InN from the Materials Project", "solid FeN from the Materials Project"]}, "unpaired_electrons": {"+2": null, "+1": 4, "0": 5, "-1": 4}, "capture_of_a_carrier": {"charge_before": 1, "captures": "electron", "zero_phonon_line_eV": 3.64, "relaxation_energy_eV": 0.59, "mean_phonon_energy_meV": 84, "huang_rhys_factor": 7.0, "classical_barrier_to_nonradiative_capture_eV": 3.97, "emission_peak_if_radiative_eV": 3.06, "emission_width_at_300_K_eV": 0.54}}, "bader_charges": {"method": "Bader's partition of r²SCAN's density in our DFT code, on VASP's structures and spins, in units of e. They are usually much smaller than formal charges.", "by_the_cell's_charge": {"+2": {"guest": 1.56, "atom_that_it_replaces": 1.54, "nearest_neighbours": [{"element": "N", "count": 4, "mean_charge": -1.93, "in_the_perfect_crystal": -2.27}]}, "+1": {"guest": 1.54, "atom_that_it_replaces": 1.54, "nearest_neighbours": [{"element": "N", "count": 4, "mean_charge": -2.1, "in_the_perfect_crystal": -2.27}]}, "0": {"guest": 1.51, "atom_that_it_replaces": 1.54, "nearest_neighbours": [{"element": "N", "count": 4, "mean_charge": -2.26, "in_the_perfect_crystal": -2.27}]}, "−1": {"guest": 1.16, "atom_that_it_replaces": 1.54, "nearest_neighbours": [{"element": "N", "count": 4, "mean_charge": -2.35, "in_the_perfect_crystal": -2.27}]}}}, "second_code": {"method": "Our DFT code repeated the stable states in r²SCAN as single points on VASP's structures and spins, with its own PAW files and its own energies of the elements. It then searched each for a lower electronic state, with the spin free and the atoms held. The structures, the band edges, any change in a larger supercell and any hydrogen-like estimate are taken from the first calculation, so those aren't checked.", "levels_above_valence_band": {"(+2/+1)": {"VASP_eV": 0.36, "dft_eV": 0.43, "difference_as_percent_of_the_gap": 1.3}, "(+1/0)": {"VASP_eV": 0.89, "dft_eV": 0.93, "difference_as_percent_of_the_gap": 0.9}, "(0/−1)": {"VASP_eV": 3.69, "dft_eV": 3.7, "difference_as_percent_of_the_gap": 0.2}}, "formation_energy_from_the_elements_in_mid_gap": {"VASP_eV": -0.19, "dft_eV": -0.21, "difference_as_percent": -7.3}, "search_by_charge": {"+2": "It found no state more than 0.05 eV lower.", "+1": "It found no state more than 0.05 eV lower.", "0": "It found no state more than 0.05 eV lower.", "−1": "It found no state more than 0.05 eV lower."}}}, "HSE06": {"method": {"name": "HSE06 supercell at one k-point, with the atoms relaxed from where r²SCAN left them after a search in PBEsol, and corrected for its size, with r²SCAN's changes of energy in a larger supercell of 128 atoms", "program": "Our DFT code, after the semilocal runs in VASP 6.6.1, with our own scripts for the search, the relaxations and the size correction", "known_error": "As it's run here, against 45 measured levels of 3d metals on a site (19 in Si or Ge), this method was 0.18 eV off on average, or 16% of the gap (101% at worst), where guessing mid-gap is 24% off. Any that it didn't find in the gap (7) count as at its edge. That missed our pass mark, since it often mistook the change from one guest to another. As it's run here, 30 levels of 3d metals were 0.18 eV from measured ones on average, or 21% of their mean depth. Any that it didn't find in the gap (5) count as at its edge. The tests of the method as it's run here weren't blind: the calculation, and our rules for which values count, were refined after results on those cases had been seen, though nothing was fitted to them."}, "values": {"host_band_gap_eV": 4.54, "stable_charges": [1, 0, -1], "transition_levels": [{"charges": "+1/0", "above_valence_band_eV": 0.33, "below_conduction_band_eV": 4.21}, {"charges": "0/-1", "above_valence_band_eV": 3.32, "below_conduction_band_eV": 1.22}], "capture_of_a_carrier": {"charge_before": -1, "captures": "hole", "zero_phonon_line_eV": 3.32, "relaxation_energy_eV": 0.67, "mean_phonon_energy_meV": 87, "huang_rhys_factor": 7.7, "classical_barrier_to_nonradiative_capture_eV": 2.62, "emission_peak_if_radiative_eV": 2.65, "emission_width_at_300_K_eV": 0.59}}}, "DD-RSH-CAM": {"method": {"name": "DD-RSH-CAM supercell at one k-point, with the atoms relaxed from where r²SCAN left them after a search in PBEsol, and corrected for its size, with r²SCAN's changes of energy in a larger supercell of 128 atoms", "program": "Our DFT code, after the semilocal runs in VASP 6.6.1, with our own scripts for the search, the relaxations and the size correction", "known_error": "As it's run here, against 42 measured levels of 3d metals on a site (19 in Si or Ge), this method was 0.23 eV off on average, or 19% of the gap (89% at worst), where guessing mid-gap is 24% off. Any that it didn't find in the gap (7) count as at its edge. That missed our pass mark, since it often mistook the change from one guest to another. It gave no value for 3 more. As it's run here, 27 levels of 3d metals were 0.44 eV from measured ones on average, or 51% of their mean depth. We count that as a miss. Any that it didn't find in the gap (7) count as at its edge. It gave no value for 3 more, which may be the harder ones. The tests of the method as it's run here weren't blind: the calculation, and our rules for which values count, were refined after results on those cases had been seen, though nothing was fitted to them."}, "values": {"host_band_gap_eV": 5.22, "stable_charges": [1, 0, -1], "transition_levels": [{"charges": "+1/0", "above_valence_band_eV": 0.45, "below_conduction_band_eV": 4.77}, {"charges": "0/-1", "above_valence_band_eV": 4.13, "below_conduction_band_eV": 1.09}], "capture_of_a_carrier": {"charge_before": -1, "captures": "hole", "zero_phonon_line_eV": 4.13, "relaxation_energy_eV": 0.79, "mean_phonon_energy_meV": 88, "huang_rhys_factor": 9.0, "classical_barrier_to_nonradiative_capture_eV": 3.55, "emission_peak_if_radiative_eV": 3.34, "emission_width_at_300_K_eV": 0.64}}}}, "agreement": "The functionals r²SCAN, HSE06 and DD-RSH-CAM agree that this defect can turn positive (a donor level) or negative (an acceptor level), but not on its charges: in r²SCAN it is stable at a charge of +2, +1, 0 and −1; in HSE06 and DD-RSH-CAM at +1, 0 and −1. A level counts here however deep it is, and needn't dope the crystal. Of the levels that can be compared, (+1/0) differs most: r²SCAN, HSE06 and DD-RSH-CAM put it 20%, 7% and 9% of the way up their gaps, and differ by 13% of the gap. These results aren't independent: the hybrids start from r²SCAN's structures and spins, or from each other's, and try no other charge, and r²SCAN takes HSE06's band edges.", "formation_energy_from_the_elements_in_mid_gap": {"about": "The guest comes from its element at 0 K, and any atom that it replaces returns to its own, so no compound limits their chemical potentials. The Fermi level is in the middle of HSE06's gap, and each method has its own lowest charge there. The elements have r²SCAN's structures and magnetic orders in each method, but for weak moments and moves worth under 0.05 eV, and any change that r²SCAN found in a larger supercell is added in each. Unless it's noted otherwise, the r²SCAN and rev-vdW-DF2 values are VASP's, shifted by our DFT code's difference from it on single points in r²SCAN. The HSE06 value comes from the same code and supercells as its levels, with no dispersion forces. The rev-vdW-DF2 value comes from single points in VASP on r²SCAN's structures and spins, at each charge within 0.5 eV of the lowest in r²SCAN. HSE06's and rev-vdW-DF2's formation energies haven't been checked against measurements. HSE06's value rests on elemental Fe, and a hybrid is poorly suited to a magnetic metal.", "r²SCAN": {"program": "VASP, shifted towards our DFT code", "charge": 0, "energy_eV": -0.21}, "HSE06": {"program": "our DFT code", "charge": 0, "energy_eV": -0.8, "by_charge_with_fermi_level_at_valence_band_top_eV": {"+1": -1.13, "0": -0.8, "−1": 2.51}}, "rev-vdW-DF2": {"program": "VASP, shifted towards our DFT code", "charge": 0, "energy_eV": 0.07}, "agreement": {"on_the_sign": "too near zero to tell", "spread_eV": 0.87, "spread_as_percent_of_the_mean_size": 242}}, "explaining_quantities": {"about": "These are for the first supercell, and the charges that came out stable, except those whose energy is only an estimate. Each functional relaxes from the last one's structure, and stops once it's predicted to gain under 8 meV more (16 in r²SCAN, after its first step), so distances may be a few hundredths of an Å off its own minimum, or still the last one's. One k-point can split bonds that should be equal, by as much as 6% for a soft centre in a narrow gap, and so a splitting of that size doesn't show a real distortion. A guest's move off its site may be false too. Orbitals are Kohn–Sham ones at the supercell's one k-point, which misses the band edges, and count from that functional's own valence-band top with no correction for the cell's charge, so they aren't transition levels. The nearest atoms needn't all be bonded.", "host_band_edges_on_r²SCAN's_structure_with_the_mean_potentials_aligned": {"r²SCAN": {"valence_band_top_eV": 0.0, "conduction_band_bottom_eV": 3.81}, "HSE06": {"valence_band_top_eV": -0.63, "conduction_band_bottom_eV": 3.9}}, "host_static_permittivity_in_r²SCAN_principal_values": [8.3, 8.3, 9.5], "r²SCAN": {"moments_and_shares": "within VASP's atomic spheres", "nearest_atoms_of_the_replaced_atom_Å": {"N": [2.08, 2.08, 2.09, 2.11]}, "by_charge": {"+2": {"is_settled": false, "nearest_atoms_Å": {"N": [1.84, 1.84, 1.84, 1.86]}, "guest_off_its_site_Å": 0.03, "largest_move_of_a_host_atom_Å": 0.3, "the_cell's_moment_μB": 3, "moment_on_the_guest_μB": 2.64, "highest_filled_orbital": {"eV": 0.16, "percent_on_the_guest": 41}, "lowest_empty_orbital": {"eV": 0.7, "percent_on_the_guest": 45}}, "+1": {"nearest_atoms_Å": {"N": [1.88, 1.9, 1.91, 1.92]}, "guest_off_its_site_Å": 0.02, "largest_move_of_a_host_atom_Å": 0.21, "the_cell's_moment_μB": 4, "moment_on_the_guest_μB": 3.36, "highest_filled_orbital": {"eV": 0.36, "percent_on_the_guest": 36}, "lowest_empty_orbital": {"eV": 0.66, "percent_on_the_guest": 41}}, "0": {"nearest_atoms_Å": {"N": [1.96, 1.96, 1.96, 1.98]}, "guest_off_its_site_Å": 0.01, "largest_move_of_a_host_atom_Å": 0.14, "the_cell's_moment_μB": 5, "moment_on_the_guest_μB": 3.89, "highest_filled_orbital": {"eV": 0.48, "percent_on_the_guest": 34}, "lowest_empty_orbital": {"eV": 2.73, "percent_on_the_guest": 91}}, "-1": {"nearest_atoms_Å": {"N": [2.02, 2.03, 2.03, 2.03]}, "guest_off_its_site_Å": 0.04, "largest_move_of_a_host_atom_Å": 0.07, "the_cell's_moment_μB": 4, "moment_on_the_guest_μB": 3.4, "highest_filled_orbital": {"eV": 3.18, "percent_on_the_guest": 93}, "lowest_empty_orbital": {"eV": 3.97, "percent_on_the_guest": 93}}}}, "HSE06": {"moments_and_shares": "Hirshfeld's and Voronoi's, in our DFT code", "nearest_atoms_of_the_replaced_atom_Å": {"N": [2.08, 2.08, 2.08, 2.11]}, "by_charge": {"+1": {"nearest_atoms_Å": {"N": [1.88, 1.89, 1.91, 1.92]}, "guest_off_its_site_Å": 0.02, "largest_move_of_a_host_atom_Å": 0.21, "the_cell's_moment_μB": 4, "moment_on_the_guest_μB": 3.58, "highest_filled_orbital": {"eV": 0.07, "percent_on_the_guest": 13}, "lowest_empty_orbital": {"eV": 1.15, "percent_on_the_guest": 24}}, "0": {"nearest_atoms_Å": {"N": [1.94, 1.94, 1.95, 1.97]}, "guest_off_its_site_Å": 0.02, "largest_move_of_a_host_atom_Å": 0.15, "the_cell's_moment_μB": 5, "moment_on_the_guest_μB": 4.01, "highest_filled_orbital": {"eV": 0.18, "percent_on_the_guest": 14}, "lowest_empty_orbital": {"eV": 4.17, "percent_on_the_guest": 79}}, "-1": {"nearest_atoms_Å": {"N": [2.02, 2.03, 2.03, 2.05]}, "guest_off_its_site_Å": 0.02, "largest_move_of_a_host_atom_Å": 0.06, "the_cell's_moment_μB": 4, "moment_on_the_guest_μB": 3.49, "highest_filled_orbital": {"eV": 2.23, "percent_on_the_guest": 82}, "lowest_empty_orbital": {"eV": 5.6, "percent_on_the_guest": 9}}}}, "DD-RSH-CAM": {"moments_and_shares": "Hirshfeld's and Voronoi's, in our DFT code", "nearest_atoms_of_the_replaced_atom_Å": {"N": [2.08, 2.08, 2.08, 2.11]}, "by_charge": {"+1": {"nearest_atoms_Å": {"N": [1.91, 1.92, 1.95, 1.99]}, "guest_off_its_site_Å": 0.02, "largest_move_of_a_host_atom_Å": 0.17, "the_cell's_moment_μB": 4, "moment_on_the_guest_μB": 4.14, "highest_filled_orbital": {"eV": -0.09, "percent_on_the_guest": 3}, "lowest_empty_orbital": {"eV": 1.75, "percent_on_the_guest": 10}}, "0": {"nearest_atoms_Å": {"N": [1.95, 1.95, 1.96, 1.98]}, "guest_off_its_site_Å": 0.02, "largest_move_of_a_host_atom_Å": 0.14, "the_cell's_moment_μB": 5, "moment_on_the_guest_μB": 4.28, "highest_filled_orbital": {"eV": -0.02, "percent_on_the_guest": 3}, "lowest_empty_orbital": {"eV": 5.91, "percent_on_the_guest": 50}}, "-1": {"nearest_atoms_Å": {"N": [2.04, 2.04, 2.05, 2.07]}, "guest_off_its_site_Å": 0.01, "largest_move_of_a_host_atom_Å": 0.05, "the_cell's_moment_μB": 4, "moment_on_the_guest_μB": 3.65, "highest_filled_orbital": {"eV": 1.58, "percent_on_the_guest": 79}, "lowest_empty_orbital": {"eV": 6.4, "percent_on_the_guest": 1}}}}}, "structure": {"host": {"relaxed_in": "r²SCAN", "relaxed_by": "our DFT code", "cell": {"a": 10.17, "b": 6.315, "c": 7.464, "beta": 132.77}, "sites": [["In", "2a", 0, 0, 0], ["Al", "2a", 0.0872, 0, 0.6678], ["Al", "2a", 0.5008, 0, 0.0076], ["Al", "2a", 0.5767, 0, 0.6676], ["Al", "4b", 0.2497, 0.2528, 0.5039], ["Al", "4b", 0.3373, 0.2498, 0.1753], ["N", "2a", 0.2086, 0, 0.0022], ["N", "2a", 0.277, 0, 0.6695], ["N", "2a", 0.6919, 0, 0.0059], ["N", "2a", 0.7506, 0, 0.6437], ["N", "4b", 0.0273, 0.2674, 0.1858], ["N", "4b", 0.439, 0.2528, 0.5054]], "starting_structure": "an ordered model of a disordered alloy, made by putting other elements into a structure from the Materials Project or the Crystallography Open Database and relaxing it with the learned potential PET-OMat"}, "defect_in_r²SCAN": {"supercell_vectors_Å": [[-5.07, 6.315, 5.478], [5.07, 6.315, -5.478], [-5.1, 6.315, -5.481]], "the_16_nearest_atoms_from_the_guest_by_charge_Å": {"+2, not settled": [["N", -0.55, 1.48, 0.94], ["N", -0.55, -1.48, 0.94], ["N", 1.84, 0.0, 0.0], ["N", -0.59, 0.0, -1.77], ["Al", -2.55, 1.53, 0.94], ["Al", -2.55, -1.54, 0.94], ["Al", 0.03, -1.59, -2.7], ["Al", 0.03, 1.59, -2.7], ["Al", 2.5, 1.62, 0.98], ["Al", 2.5, -1.62, 0.98], ["Al", 2.53, 0.0, -1.87], ["Al", 0.03, 3.16, -0.02], ["Al", 0.03, -3.16, -0.01], ["Al", -2.61, 0.0, -1.79], ["N", -3.18, 0.0, 0.02], ["Al", 0.03, 1.55, 2.8]], "+1": [["N", -0.57, 1.52, 0.95], ["N", -0.63, -1.54, 0.92], ["N", -0.64, -0.04, -1.8], ["N", 1.92, 0.04, -0.02], ["Al", 2.49, -1.58, 0.95], ["Al", -2.54, 1.53, 0.94], ["Al", 0.0, 1.56, -2.7], ["Al", 2.51, 1.59, 0.95], ["Al", 0.01, 3.14, 0.0], ["Al", 2.53, 0.0, -1.85], ["Al", -2.56, -1.56, 0.93], ["Al", 0.0, -1.59, -2.71], ["Al", -0.02, -3.14, -0.01], ["Al", -2.6, -0.02, -1.8], ["Al", 0.0, -1.56, 2.75], ["Al", 0.02, 1.56, 2.77]], "0": [["N", -0.62, 1.6, 0.95], ["N", -0.62, -1.59, 0.95], ["N", -0.68, 0.0, -1.84], ["N", 1.98, 0.0, 0.0], ["Al", 2.5, -1.57, 0.94], ["Al", 2.5, 1.57, 0.94], ["Al", -2.52, 1.56, 0.93], ["Al", -2.53, -1.56, 0.93], ["Al", -0.02, 1.56, -2.7], ["Al", -0.02, -1.56, -2.7], ["Al", 2.53, 0.0, -1.82], ["Al", -0.02, 3.14, 0.02], ["Al", -0.02, -3.14, 0.02], ["Al", -0.01, -1.57, 2.73], ["Al", -0.01, 1.57, 2.74], ["Al", -2.6, 0.0, -1.81]], "-1": [["N", -0.77, 0.0, -1.87], ["N", -0.67, 1.63, 1.0], ["N", -0.66, -1.64, 1.0], ["N", 2.03, 0.0, 0.06], ["Al", 2.49, 0.0, -1.75], ["Al", -0.07, -1.54, -2.64], ["Al", -0.06, 1.54, -2.64], ["Al", 2.47, 1.56, 0.98], ["Al", 2.47, -1.56, 0.98], ["Al", -0.06, -3.12, 0.07], ["Al", -0.06, 3.11, 0.07], ["Al", -2.53, -1.55, 0.97], ["Al", -2.53, 1.55, 0.97], ["Al", -0.05, 1.57, 2.75], ["Al", -0.05, -1.57, 2.75], ["Al", -2.63, 0.0, -1.77]]}}}, "notes": {"on all the methods": ["Charges from +3 to −3 were calculated, in a supercell of 64 atoms whose images lie 9.8 Å apart. There, at one mean-value k-point, away from Γ, VASP relaxed 84 defect structures with PBEsol, and then, with r²SCAN, the best at each charge that the defect held. A relaxation stops, often at its first step in the second functional, once it is predicted to gain under 4 meV more in the first or 8 meV in the second (16 after its first step), and that gain is counted. One that runs out of steps may have up to 50 meV left. The size correction (after Kumagai and Oba) uses a static permittivity of 8.3 to 9.5 by axis. Of the structures in PBEsol, 28 began from random distortions, at charges of +3, +2, +1, 0 and −1, and one of these came to no usable end. Where PBEsol left other forms near the best there, the lowest few were relaxed in r²SCAN too. Last, two in PBEsol began from the best structure of a nearby charge, which led to a lower state at a charge of −2. That stage, with its finds carried to nearby charges, lowered the first supercell's own state by 0.19 eV at −2.", "Only the nearest neighbours are listed, so longer bonds may be left out.", "Every value leaves out spin–orbit coupling, which in r²SCAN hardly changes the host's gap.", "The host was relaxed with its symmetry kept. On a coarser k-mesh that both codes took, VASP's gap with the supercell's PAW files differs from our DFT code's in HSE06 by −0.011 eV (−0.2%), and in DD-RSH-CAM by −0.041 eV (−0.8%). The conduction-band bottom is set by our DFT code's gap, so depths below it from VASP's cells would change by as much against VASP's own.", "DD-RSH-CAM's share of exact exchange comes from the electronic permittivity in r²SCAN, and wasn't made self-consistent. Fitted to the screening in the random-phase approximation on r²SCAN's bands, its inverse range is 1.43 Å⁻¹.", "The search can still miss a lower structure. In 91 settled defects of a random sample, twelve further random starting structures at each charge that they held lowered the least energy at some Fermi level by over 0.1 eV in 11, in r²SCAN's first supercell. The median of those falls was 0.4 eV (17% of the gap), and the largest 1.9 eV. Counting unstable charges too, 27 of 424 states fell by over 0.1 eV. This record's values include no such further random structures.", "At a charge of −2, the search's last stage replaced its earlier state, for a gain of under 0.5 eV. That earlier state could still be the lower in a larger supercell or a hybrid.", "To scale any error here, 0.1 eV is 2.2% of this crystal's gap in HSE06. The tests and other runs of ours that the methods' notes cite mostly used earlier builds of the programs."], "on r²SCAN": ["Aligned by the mean electrostatic potential, HSE06's valence-band top lies 0.63 eV below r²SCAN's, and its conduction-band bottom 0.09 eV above r²SCAN's, whose gap is 3.81 eV with the supercell's settings. Unless it is said below, a deep level stays put while those edges move, so its depth changes by that edge's shift.", "With r²SCAN, VASP also relaxed the states that are stable or nearly so in a larger supercell, of 128 atoms whose images lie 12.0 Å apart, and corrected them likewise. That changed their energies by +0.10 eV at +3, +0.17 eV at +2, +0.08 eV at +1, +0.02 eV at 0 and −0.02 eV at −1. The results include those changes, while the structures and the relaxation that follows a capture are the first cell's. Any other charge takes the change of the nearest one that was repeated. Counting from the valence-band top, the first cell alone gave (+2/+1) at 0.45 eV; (+1/0) at 0.95 eV; (0/−1) at 3.73 eV.", "At a charge of −1, with four unpaired electrons and 93% of the atoms' spin on one Fe, it has 4 N at 2.03 Å, where In had 4 N at 2.08 to 2.11 Å. At a charge of 0, with five unpaired electrons and 85% of the atoms' spin on one Fe, it has 4 N at 1.96 Å, where In had 4 N at 2.08 to 2.11 Å. At a charge of +1, with four unpaired electrons and 89% of the atoms' spin on one Fe, it has 4 N at 1.88 to 1.92 Å, where In had 4 N at 2.08 to 2.11 Å. At a charge of +2, with three unpaired electrons and 90% of the atoms' spin on one Fe, it has 4 N at 1.84 to 1.86 Å, where In had 4 N at 2.08 to 2.11 Å.", "By these energies the crystal can't form from N₂ at 1000 K and 1 bar (−1.03 eV for N), so, of the growths that its competing phases allow, the one that needs the least of that gas is taken, whether or not it is the best. These energies put the crystal 45 meV per atom above its competing phases of other formulas, so it is taken as level with them, which narrows the chemical potentials' range or fixes them.", "At a charge of +1 the defect can capture an electron from the conduction-band bottom, which frees 3.64 eV. The atoms then move, by 0.9 amu^½ Å in mass-weighted distance, and give 0.59 eV to phonons, so the emission peaks at 3.06 eV. Of that relaxation, 0.22 eV is the correction for the cell's size, mostly for the ions' polarisation beyond it. The motion and its forces are only those within the cell. By the forces that set off that motion, the phonons' mean energy is 84 meV, and so the Huang–Rhys factor is 7.0. That makes the band 0.52 eV wide at half its height in the cold, and 0.54 eV at 300 K. The two states' parabolas cross 4.0 eV up, which is the classical barrier to capture without light. Any error in HSE06's gap passes into these energies. Stiff modes rule the phonons' mean energy, so the Huang–Rhys factor is a lower bound. This isn't the light of a transition within Fe's own d or f shells, which wasn't calculated. In our tests of an earlier version of this method in GaN, emission peaks were 0.15 to 0.9 eV too low, or 4 to 26% of its gap.", "Where Fe has a partly filled d or f shell, its levels are less sure, since r²SCAN misplaces such a shell. The spin isn't settled, since in the first supercell, with one unpaired electron the charge of +2 lies only about 0.12 eV higher than with three.", "With the Fermi level at the valence-band top, the formation energy is 14.98 eV at a charge of −3. By these runs that charge is never stable, and in a larger cell the defect may not keep it.", "With the Fermi level less than 0.98 eV above the valence-band top, or less than 0.94 eV below the conduction-band bottom, its energy is below zero, so it would form until it had pushed the Fermi level back. When neutral it costs about nothing, so it mixes freely with the host.", "At a charge of +3, where it isn't stable, the last carriers may be the band's own, which only so small a cell holds near the defect. The level (+2/+1) lies inside r²SCAN's own valence band, and would leave the gap if it moved with that edge to HSE06's. HSE06 often makes so wide a gap too narrow, by a few tenths of an eV or, in the widest, by over 2 eV, so levels may lie further from one edge or both than is given, and one just inside the true gap may be missed. The edges' error also passes into the formation energies of charged states, and of those with a shallow or localised carrier.", "The chemical potentials rest on energies at 0 K in r²SCAN, by our DFT code, of the elements, the host and any competing phases, each relaxed within its symmetry and searched for lower magnetic states in small cells. Those phases were picked from lists of known and predicted crystals by earlier calculations and learned potentials' estimates, so one may have been missed. Unmeasured cells that seem to be only the host with a little of the guest weren't counted."], "on HSE06": ["Our DFT code then relaxed the perfect cell and nine of the defect's structures in HSE06, on the same lattice. The perfect cell's atoms moved by up to 0.01 Å, which gained 0.01 eV, and the defect's structures were given the same moves beforehand. The valence-band top and the gap of 4.54 eV are HSE06's by our DFT code for the crystal's own cell, whose atoms were relaxed likewise, but on a k-mesh and with its symmetry kept. That widened the gap by 0.01 eV.", "At each structure's end our DFT code searched for a lower electronic state, with the net spin free. The atoms were held in that search, so it can miss a state that is lower only once they have moved. For the states that count it found none more than 0.03 eV lower.", "With r²SCAN, VASP also relaxed the states that are stable or nearly so in a larger supercell, of 128 atoms whose images lie 12.0 Å apart, and corrected them likewise. That changed their energies by +0.10 eV at +3, +0.17 eV at +2, +0.08 eV at +1, +0.02 eV at 0 and −0.02 eV at −1. HSE06 wasn't run in that cell, and its energies at those charges are given the same changes. Any other charge takes the change of the nearest one that was repeated.", "As the Fermi level rises through the gap, the defect's charge goes from +1 to 0, then −1. (+1/0) lies 0.33 eV above the valence-band top and 4.21 eV below the conduction-band bottom. (0/−1) lies 3.32 eV above the valence-band top and 1.22 eV below the conduction-band bottom.", "Counting from the valence-band top, the study from r²SCAN's energies, in HSE06's gap of 4.53 eV on r²SCAN's structure, has (+2/+1) at 0.36 eV; (+1/0) at 0.89 eV; (0/−1) at 3.69 eV.", "At a charge of −1, with four unpaired electrons and 87% of the atoms' spin on one Fe, it has 4 N at 2.03 Å, where In had 4 N at 2.07 to 2.10 Å. At a charge of 0, with five unpaired electrons and 80% of the atoms' spin on one Fe, it has 4 N at 1.94 to 1.97 Å, where In had 4 N at 2.07 to 2.10 Å. At a charge of +1, with four unpaired electrons and 83% of the atoms' spin on one Fe, it has 4 N at 1.88 to 1.92 Å, where In had 4 N at 2.07 to 2.10 Å.", "The defect's own relaxation in HSE06 gained 0.01 eV at +3, 0.01 eV at +2, 0.02 eV at +1, 0.01 eV at 0, 0.01 eV at −1, 0.02 eV at −2 and 0.03 eV at −3.", "At a charge of −1 the defect can capture a hole from the valence-band top, which frees 3.32 eV. The atoms then move, by 0.8 amu^½ Å in mass-weighted distance, and give 0.67 eV to phonons, so the emission peaks at 2.65 eV. Of that relaxation, 0.24 eV is the correction for the cell's size, mostly for the ions' polarisation beyond it. The motion and its forces are only those within the cell. By the forces that set off that motion, the phonons' mean energy is 87 meV, and so the Huang–Rhys factor is 7.7. That makes the band 0.57 eV wide at half its height in the cold, and 0.59 eV at 300 K. The two states' parabolas cross 2.6 eV up, which is the classical barrier to capture without light. Any error in HSE06's gap passes into these energies. Stiff modes rule the phonons' mean energy, so the Huang–Rhys factor is a lower bound. This isn't the light of a transition within Fe's own d or f shells, which wasn't calculated. This hybrid's light, as it's calculated here, wasn't checked against measurement.", "Where Fe has a partly filled d or f shell, its levels are less sure, since its starting structures and spins come from semilocal functionals, and a hybrid too can misplace such a shell.", "HSE06 often makes so wide a gap too narrow, by a few tenths of an eV or, in the widest, by over 2 eV, so levels may lie further from one edge or both than is given, and one just inside the true gap may be missed."], "on DD-RSH-CAM": ["Our DFT code then relaxed the perfect cell and nine of the defect's structures in DD-RSH-CAM, on the same lattice. The perfect cell's atoms moved by up to 0.01 Å, which gained 0.01 eV, and the defect's structures were given the same moves beforehand. The valence-band top and the gap of 5.22 eV are DD-RSH-CAM's by our DFT code for the crystal's own cell, whose atoms were relaxed likewise, but on a k-mesh and with its symmetry kept. That widened the gap by 0.01 eV. DD-RSH-CAM's share of exact exchange falls from 100% at short range to 22% at long range, which is the inverse of the crystal's electronic permittivity, and is half way between at 0.3 Å.", "At each structure's end our DFT code searched for a lower electronic state, with the net spin free. The atoms were held in that search, so it can miss a state that is lower only once they have moved. For the states that count it found none more than 0.03 eV lower.", "With r²SCAN, VASP also relaxed the states that are stable or nearly so in a larger supercell, of 128 atoms whose images lie 12.0 Å apart, and corrected them likewise. That changed their energies by +0.10 eV at +3, +0.17 eV at +2, +0.08 eV at +1, +0.02 eV at 0 and −0.02 eV at −1. DD-RSH-CAM wasn't run in that cell, and its energies at those charges are given the same changes. Any other charge takes the change of the nearest one that was repeated.", "As the Fermi level rises through the gap, the defect's charge goes from +1 to 0, then −1. (+1/0) lies 0.45 eV above the valence-band top and 4.77 eV below the conduction-band bottom. (0/−1) lies 4.13 eV above the valence-band top and 1.09 eV below the conduction-band bottom.", "Counting from the valence-band top, the study from r²SCAN's energies, in HSE06's gap of 4.5 eV, has (+2/+1) at 0.36 eV; (+1/0) at 0.89 eV; (0/−1) at 3.69 eV. That puts (+2/+1) 4.17 eV, (+1/0) 3.64 eV and (0/−1) 0.84 eV below HSE06's conduction-band bottom.", "At a charge of −1, with four unpaired electrons and 91% of the atoms' spin on one Fe, it has 4 N at 2.04 to 2.07 Å, where In had 4 N at 2.07 to 2.11 Å. At a charge of 0, with five unpaired electrons and 85% of the atoms' spin on one Fe, it has 4 N at 1.95 to 1.98 Å, where In had 4 N at 2.07 to 2.11 Å. At a charge of +1, with four unpaired electrons and 81% of the atoms' spin on one Fe, it has 4 N at 1.91 to 1.99 Å, where In had 4 N at 2.07 to 2.11 Å.", "The defect's own relaxation in DD-RSH-CAM gained 0.48 eV at +3, 0.30 eV at +2, 0.18 eV at +1, 0.01 eV at 0, 0.04 eV at −1, 0.15 eV at −2 and 0.20 eV at −3.", "At a charge of −1 the defect can capture a hole from the valence-band top, which frees 4.13 eV. The atoms then move, by 0.8 amu^½ Å in mass-weighted distance, and give 0.79 eV to phonons, so the emission peaks at 3.34 eV. Of that relaxation, 0.25 eV is the correction for the cell's size, mostly for the ions' polarisation beyond it. The motion and its forces are only those within the cell. By the forces that set off that motion, the phonons' mean energy is 88 meV, and so the Huang–Rhys factor is 9.0. That makes the band 0.62 eV wide at half its height in the cold, and 0.64 eV at 300 K. The two states' parabolas cross 3.6 eV up, which is the classical barrier to capture without light. Any error in DD-RSH-CAM's gap passes into these energies. Stiff modes rule the phonons' mean energy, so the Huang–Rhys factor is a lower bound. This isn't the light of a transition within Fe's own d or f shells, which wasn't calculated. This hybrid's light, as it's calculated here, wasn't checked against measurement.", "Where Fe has a partly filled d or f shell, its levels are less sure, since its starting structures and spins come from semilocal functionals, and a hybrid too can misplace such a shell.", "The search can miss holes that are trapped on separate anions, and the hybrid was given a further start for them only where its notes say so, on one choice of atoms. So a state with several holes may lie lower than any here, by some tenths of an eV or more, which would move or add levels on the valence band's side."]}, "run_times": ["HSE06 single point, with a search for lower states, in our DFT code, 2 runs (64 atoms): 89 to 125 s each on 8 vCPUs (AMD EPYC).", "HSE06 relaxation, with a search for lower states, in our DFT code, 10 runs (64 atoms): 68 to 1,564 s each on 8 vCPUs (AMD EPYC, Intel Xeon).", "HSE06 band edges of the host in our DFT code (16 atoms): 20 s on 16 vCPUs (AMD EPYC).", "HSE06 relaxation of the host's own cell in our DFT code (16 atoms): 82 s on 8 vCPUs (Intel Xeon).", "HSE06 band edges of the host in our DFT code (16 atoms): 69 s on 8 vCPUs (Intel Xeon).", "DD-RSH-CAM single point, with a search for lower states, in our DFT code, 2 runs (64 atoms): 201 to 252 s each on 8 vCPUs (AMD EPYC, Intel Xeon).", "DD-RSH-CAM relaxation, with a search for lower states, in our DFT code, 10 runs (64 atoms): 85 to 4,083 s each on 8 vCPUs (AMD EPYC, Intel Xeon).", "DD-RSH-CAM band edges of the host in our DFT code (16 atoms): 29 s on 16 vCPUs (AMD EPYC).", "DD-RSH-CAM relaxation of the host's own cell in our DFT code (16 atoms): 123 s on 8 vCPUs (Intel Xeon).", "DD-RSH-CAM band edges of the host in our DFT code (16 atoms): 55 s on 8 vCPUs (Intel Xeon).", "HSE06 single point of a reference in our DFT code, 2 runs (1 atoms): 24 to 76 s each on 8 vCPUs (AMD EPYC).", "r²SCAN single point, with a search for lower states, in our DFT code, 5 runs (64 atoms): 17 to 241 s each on 8 vCPUs (AMD EPYC, Intel Xeon).", "r²SCAN single point of a reference in our DFT code, 2 runs (1 atoms): 4 to 5 s each on 8 vCPUs (AMD EPYC)."]}